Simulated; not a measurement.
{"material": "amorphous Hf₅₇Al₃₁Ti₆Zr₆ oxide", "nominal_atomic_percent": {"Al": 10.9, "Hf": 20.04, "O": 64.85, "Ti": 2.11, "Zr": 2.11}, "how_its_cells_were_made": "The learned potential PET-MAD-S 1.6 cooled 6 melts of about 100 atoms (starting temperature 4200 to 4400 K) at 92 to 98 K/ps, with its pressure corrected to DFT's, to 45% of their starting temperature, and then to 300 K in a few ps. VASP, in r²SCAN+rVV10 without spin, then relaxed each glass's atoms and volume at 0 K. Springs kept the hot anions from pairing. So fast a quench leaves more disorder than a real glass has, and the composition may really crystallise or unmix.", "cell": "Number 1 of 6. One cell's values scatter about the glass's.", "atoms_in_the_cell": {"Al": 10, "Hf": 20, "O": 63, "Ti": 2, "Zr": 2}, "structure": {"method": "A learned potential's quench, last relaxed in r²SCAN+rVV10 by our DFT code.", "cubic_cell_side_angstrom": 10.437, "positions_angstrom": {"Al": [[0.07, 0.56, 5.61], [7.0, 4.15, 4.98], [3.94, 5.82, 2.13], [7.85, 2.93, 1.14], [2.4, 4.98, 7.58], [2.05, 5.9, 0.07], [5.25, 9.46, 3.19], [4.37, 3.12, 3.53], [10.13, 0.27, 2.26], [5.14, 1.13, 1.52]], "Hf": [[10.09, 3.84, 9.3], [2.33, 9.49, 1.18], [7.38, 5.91, 1.87], [4.6, 0.69, 8.86], [9.5, 7.54, 10.07], [5.91, 7.01, 4.99], [10.01, 3.34, 3.27], [5.18, 4.46, 9.61], [7.33, 2.46, 8.12], [7.56, 10.04, 0.42], [2.39, 5.76, 4.63], [10.33, 7.63, 6.22], [2.97, 9.1, 5.1], [2.28, 2.2, 6.24], [7.49, 9.62, 7.31], [10.18, 4.37, 6.13], [5.42, 7.93, 0.04], [7.4, 6.22, 7.81], [0.07, 0.43, 9.0], [5.78, 1.29, 5.2]], "O": [[7.41, 0.01, 5.32], [3.72, 4.17, 8.39], [6.07, 3.06, 3.93], [1.49, 3.32, 2.63], [5.7, 9.58, 1.39], [8.24, 8.06, 8.46], [9.35, 1.91, 1.96], [6.78, 2.78, 6.23], [3.96, 4.81, 3.55], [1.1, 4.44, 0.19], [6.65, 8.42, 3.69], [6.06, 9.56, 9.3], [4.83, 9.71, 5.07], [2.75, 4.22, 5.9], [5.5, 0.77, 3.21], [9.56, 9.65, 0.02], [8.43, 9.86, 2.27], [6.84, 4.39, 8.48], [1.39, 7.77, 4.72], [6.0, 0.67, 7.31], [6.5, 4.33, 0.9], [3.47, 8.25, 10.28], [5.35, 6.79, 1.78], [9.49, 9.54, 6.32], [8.35, 0.58, 8.63], [5.7, 6.47, 9.14], [5.53, 2.36, 9.31], [0.64, 9.1, 2.31], [3.92, 7.09, 5.01], [6.42, 5.42, 6.14], [2.86, 8.7, 7.14], [1.37, 0.82, 1.63], [9.8, 0.34, 4.04], [3.23, 1.29, 7.68], [6.62, 7.9, 6.61], [8.66, 4.28, 2.07], [9.29, 6.69, 1.6], [6.82, 1.45, 0.96], [1.25, 6.02, 6.48], [9.07, 6.12, 6.51], [3.79, 0.64, 0.36], [1.05, 7.36, 0.42], [3.62, 5.17, 0.54], [7.49, 7.82, 0.49], [2.33, 6.48, 2.55], [3.47, 9.18, 2.88], [9.07, 3.41, 7.51], [8.72, 3.85, 4.78], [0.39, 5.29, 4.08], [1.72, 9.86, 9.59], [0.52, 1.1, 7.22], [2.33, 6.31, 8.8], [8.48, 2.89, 9.94], [6.91, 5.67, 3.76], [4.08, 2.59, 1.86], [1.82, 0.28, 5.25], [0.34, 8.1, 8.24], [9.15, 5.71, 9.27], [0.66, 2.05, 9.87], [3.84, 2.09, 4.91], [1.06, 3.8, 7.73], [9.32, 7.85, 4.28], [0.45, 2.59, 5.17]], "Ti": [[2.15, 8.21, 8.68], [8.35, 9.41, 4.06]], "Zr": [[2.11, 2.6, 0.98], [0.36, 7.18, 2.78]]}}, "density": {"method": "The volume that VASP's r²SCAN+rVV10 gave after the learned potential's quench.", "known_error": "It was 4% from the measured density (root mean square) in 45 oxide glasses and dense films.", "g_per_cm3": 7.49}, "thermal_conductivity": {"method": "Calculated by the harmonic theory of Allen and Feldman, in r²SCAN+rVV10 without spin, by our plane-wave PAW DFT code. That relaxed the cell's atoms again at its volume, to 0.003 eV/Å, and found its force constants by perturbation theory, at 500 eV and Γ. They were interpolated to 4×4×4 wavevectors, with the long-ranged forces of the Born charges. A mode's diffusivity sums its couplings to the others by the heat flux, and we gave that sum's delta function a Gaussian's standard deviation of 1.3 meV, which is four spacings of the lower half of the modes. The modes have Bose–Einstein statistics, and the structure is frozen at every temperature. Anharmonicity, the long free paths of sound waves, any electrons' heat and a film's interfaces are left out.", "known_error": "It usually reads low, and it failed its check on films. For about 55 bulk oxide glasses at room temperature, it gave a median 0.8 of the measured value, and 0.65 to 1.1 for eight in ten. About a quarter of those were measured as diffusivities, which we multiplied by our own heat capacities. For 19 oxide and nitride films the median was 0.8 too, but that range was 0.5 to 1.6, and it predicted the changes between one laboratory's films no better than assuming none. In–Zn and In–Ga–Zn oxides read 0.45 to 0.75, and no oxide of Hf or Zr could be checked. Other temperatures are nearly unchecked, and the cold values can be much lower still, as Si₃N₄'s was at 100 K.", "at_300_k_w_per_m_k": 0.886, "along_x_y_and_z_at_300_k_w_per_m_k": [0.852, 0.932, 0.873], "by_temperature_w_per_m_k": {"100 K": 0.4, "150 K": 0.573, "200 K": 0.708, "250 K": 0.81, "300 K": 0.886, "400 K": 0.983, "500 K": 1.04, "600 K": 1.07}}, "dielectric_response": {"method": "Perturbation theory in r²SCAN+rVV10 by our DFT code, on a shifted 2×2×2 mesh, with the ions' part from the harmonic modes at Γ. One soft mode can dominate that part in a cell.", "known_error": "These weren't themselves checked against measurements. In 356 oxide cells both constants were a median 2% above those of a method in VASP, whose static constant erred by about 25% against measured oxides. That one was 1.6 to 1.8 times too high for five of nine films with much La or Zr, and only 0.4 to 0.6 of the four highest measured constants, those of Nb₂O₅, SrTa₂O₆, LaLuO₃ and a bismuth borate.", "electronic_dielectric_constant": 4.11, "static_dielectric_constant": 18.3, "mean_born_charges_e": {"Al": 3.03, "Hf": 4.99, "O": -2.37, "Ti": 4.56, "Zr": 5.01}}, "run_times": ["r²SCAN+rVV10 relaxation, perturbation theory with a field and Allen–Feldman sums in our DFT code (97 atoms): 729 s on 16 vCPUs (AMD EPYC)."]}